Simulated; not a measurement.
{"formula": "Pd12Ag3Al", "space_group": "P4/mmm", "property": "magnetic ground state among collinear orders", "method": {"name": "r²SCAN", "program": "dft", "known_error": "On metals with no moment on V to Ni or in an f shell in our tests, it told rightly whether a magnet has a net moment or is an antiferromagnet in 4 of 7, gave moments to 7 of 18 that have no magnetic order, and made weak magnets' moments several times too large. Its competing phases and elements may have used any of our builds. Put on one zero, their energies agreed within 0.13 meV per atom in nine of ten, but about one magnetic run in fifty ended in another state."}, "caution": "Some of these results are doubtful; see the notes after them.", "structure": {"cell": {"a": 3.956, "c": 15.538}, "sites": [["Pd", "1a", 0, 0, 0], ["Pd", "1b", 0, 0, 0.5], ["Pd", "2g", 0, 0, 0.2541], ["Pd", "4i", 0, 0.5, 0.1269], ["Pd", "4i", 0, 0.5, 0.3826], ["Ag", "1c", 0.5, 0.5, 0], ["Ag", "2h", 0.5, 0.5, 0.2543], ["Al", "1d", 0.5, 0.5, 0.5]], "relaxed_in": "r²SCAN", "starting_structure": "a calculated one from the Alexandria database"}, "values": {"magnetic_order": "none", "kind_of_order_is_decided_in_this_method": true, "net_moment_μB_per_formula_unit": 0.0, "list_of_orders": [{"order": "parallel spins (0.2 μB on Pd)", "energy_meV_per_magnetic_atom": -0.9}, {"order": "no moments", "energy_meV_per_magnetic_atom": 0}]}, "ground_state": {"method": "r²SCAN", "program": "dft", "energy_above_hull_meV_per_atom": 25}, "notes_on_the_results": {"notes": ["By their coarse meshes of k-points, the list's energies can be several meV off.", "This is the lowest state found from 13 collinear starts. The list's distances and energies, per magnetic atom, are from rougher runs with fewer k-points, on the structure relaxed from parallel spins. With the two compared states relaxed and with the full k-points, the lowest of them loses its moments. The atoms that count as magnetic here are 5/12 of the Pd."]}}